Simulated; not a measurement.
{"formula": "LiBr", "space_group": "Fm-3m", "property": "the optical frequencies, with the atoms that move in each", "method": {"name": "lattice dynamics at Γ, starting from the crystal as relaxed in PBE+D3", "program": "our DFT code", "run_in": "PBE+D3", "as_run": ["Our DFT code calculated the vibrations at Γ by perturbation theory in PBE+D3, for the relaxed crystal."], "in_general": "The harmonic frequencies at the zone centre of the primitive cell are calculated in the ground state's own method and magnetic order, for a metal or an insulator. They leave out the longitudinal shift, anharmonicity and the rest of the zone, so they can't show that a crystal is stable. Against 15 or more crystals' measurements, r²SCAN's and HSE06's highest frequency was typically 2 or 3% off, more if soft. Our DFT code gives the force constants, or VASP the forces on displaced atoms, from which our own scripts take them. The scripts impose the crystal's symmetry and the acoustic sum rule, and find the modes."}, "notes": ["Our DFT code calculated the vibrations at Γ by perturbation theory in PBE+D3, for the relaxed crystal."], "structure": {"cell": {"a": 5.379}, "sites": [["Li", "4a", 0, 0, 0], ["Br", "4b", 0.5, 0.5, 0.5]], "relaxed_in": "PBE+D3", "starting_structure": "a measured one from the Crystallography Open Database"}, "values": {"lowest_optical_vibration_at_Γ_in_cm⁻¹": 186, "highest_vibration_at_Γ_without_the_longitudinal_shift_in_cm⁻¹": 186}, "notes_on_the_results": {"notes": ["Optical vibrations at Γ in cm⁻¹: 186 (×3). Its kinetic energy is 92% Li. In a polar crystal these are the transverse frequencies.", "Each element's frequency in cm⁻¹, if one of its atoms moved in every primitive cell, all in step, with the other atoms held, as a root mean square over sites and directions: Li 179 and Br 53. That leaves out the forces between an atom and its own copies, the nearest 3.8 Å away, so an atom that moved alone could be far faster. The root mean square of all the frequencies at Γ, with the three acoustic ones as zero, is 132 cm⁻¹."]}, "run_times": {"this_calculation": ["Our DFT code, PBE+D3 DFPT Γ-point phonons with their ground state (2 atoms, 6×6×6 k-mesh): 6 s on 4 vCPUs (Intel Xeon)."]}}